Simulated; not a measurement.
{"formula": "Co3Ni2Ir2", "space_group": "C2/m", "property": "magnetic ground state among collinear orders", "method": {"name": "r²SCAN", "program": "dft", "known_error": "On metals of V to Ni other than oxides and halides in our tests, it told rightly whether a magnet has a net moment or is an antiferromagnet in 82 of 96, made strong magnets' net moments 14% too large on average, and gave moments to 13 of 22 that have no magnetic order. Its competing phases and elements may have used any of our builds. Put on one zero, their energies agreed within 0.13 meV per atom in nine of ten, but about one magnetic run in fifty ended in another state."}, "notes": ["The moments are spins alone, and a site's is that within a sphere whose radius is about 0.4 of its atom's shortest bond.", "A label such as Co1 counts that element's sites, in the structure's order.", "The values with spin–orbit coupling rest on a further run, with no atom moved and the spins started along c. All the others leave it out.", "Moments that are too large can reverse the polarisation's sign, as they do in iron.", "r²SCAN puts the magnetic metals Cr, Fe and Co too low in energy beside many of their compounds, so one that has been made can seem unstable, most of all where that element is among its competing phases.", "In our tests r²SCAN made most magnetic metals' net moments too large, a few by over half. A weak moment can be several times too large, and even a large one may not be real."], "caution": "Some of these results are doubtful; see the notes after them.", "values": {"magnetic_order": "ferromagnetic", "kind_of_order_is_decided_in_this_method": true, "net_moment_μB_per_formula_unit": 8.41, "magnetisation_T": 1.17, "site_moments_μB": {"Co1": 2.09, "Co2": 2.05, "Ni": 0.83, "Ir": 0.51}, "spin_polarisation_at_fermi_level_percent": -56, "with_spin_orbit": {"sizes_of_spin_moments_μB": {"Co": 2.06, "Ni": 0.82, "Ir": 0.5}, "net_spin_moment_μB_per_formula_unit": 8.37}, "without_it_on_the_same_k_points": {"sizes_of_spin_moments_μB": {"Co": 2.07, "Ni": 0.83, "Ir": 0.54}, "net_spin_moment_μB_per_formula_unit": 8.51}, "list_of_orders": [{"order": "parallel spins", "energy_meV_per_magnetic_atom": 0}, {"order": "spins opposed in none of the Co2–Ni pairs at 2.44 Å, none of the Co2–Co2 pairs at 2.45 Å, none of the Co1–Co2 pairs at 2.52 Å and all of the Ni–Ni pairs at 2.70 Å (0.6 μB on Ni)", "energy_meV_per_magnetic_atom": 19.6}, {"order": "spins opposed in none of the Co2–Ni pairs at 2.44 Å, none of the Co2–Co2 pairs at 2.45 Å, half of the Co1–Co2 pairs at 2.52 Å and half of the Ni–Ni pairs at 2.70 Å (0.4 to 0.7 μB on Ni)", "energy_meV_per_magnetic_atom": 88}, {"order": "spins opposed in all of the Co2–Ni pairs at 2.44 Å, all of the Co2–Co2 pairs at 2.45 Å, all of the Co1–Co2 pairs at 2.52 Å and none of the Ni–Ni pairs at 2.70 Å (0.5 μB on Ni)", "energy_meV_per_magnetic_atom": 181}]}, "structure": {"cell": {"a": 10.922, "b": 2.614, "c": 6.254, "beta": 110.6}, "sites": [["Co", "2a", 0, 0, 0], ["Co", "4i", 0.2889, 0, 0.871], ["Ni", "4i", 0.4229, 0, 0.2771], ["Ir", "4i", 0.1397, 0, 0.4208]], "relaxed_in": "r²SCAN", "starting_structure": "a calculated one from the Alexandria database"}, "ground_state": {"method": "r²SCAN", "program": "dft", "energy_above_hull_meV_per_atom": 62}, "notes_on_the_results": {"notes": ["By their coarse meshes of k-points, the list's energies can be several meV off.", "The polarisation is averaged over about 0.1 eV, and is negative since it favours the minority spin.", "This is the lowest state found from 28 collinear starts. The list's distances and energies, per Co or Ni atom, are from rougher runs with fewer k-points, on the structure relaxed from parallel spins. With the two compared states relaxed and with the full k-points, the best other state lies 15.3 meV per Co or Ni atom higher. The list leaves out further states, from +101 up."]}}